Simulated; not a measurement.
{"formula": "CrB4", "space_group": "Immm", "property": "Seebeck coefficient against doping and temperature", "of": {"carriers": "electrons"}, "method": {"name": "Boltzmann equation at a constant relaxation time, on HSE06's bands with spin–orbit coupling, as our own script fitted them to its levels and r²SCAN's", "program": "The DFT code and BoltzTraP2 26.3.1", "known_error": "In our tests on five undoped semimetals at 300 K, it had the wrong sign in two, and missed the measured coefficients by 8 to 79 μV/K, while it gave another, Fe₂VAl, a false gap of about 1 eV. In later tests with the DFT code on ScAs and WSi₂, whose bands overlap by over 1 eV, it had the right signs, and missed their small coefficients by up to 7 μV/K. Our only test on a doped crystal whose bands overlap by over 0.1 eV in r²SCAN was Cu₃SbSe₄, which is really a semiconductor, and there it missed measured coefficients by up to 370 μV/K."}, "notes": ["BoltzTraP2 interpolated the bands from 725 k-points that symmetry leaves distinct, and misses further points near the edges by about 13 meV.", "Each mass is that of one parabolic band with as many electrons and the same conductivity or Seebeck coefficient. Those are of the electrons alone, and count the undoped crystal's own among them.", "The values without an axis are for grains of all orientations side by side.", "While one sign of carrier conducts, the coefficient depends on how the relaxation time changes with energy, and not on its length. The second set of values has scattering in proportion to the density of states, which in doped crystals missed measurements by more, nearly always falling short, and sometimes had the wrong sign. Among undoped semimetals it had the measured sign in CoSi, NbP, NbAs, TaAs and ScAs, but on r²SCAN's bands not in Fe₂VAl.", "Doping only moves the Fermi level in the static crystal's bands, which is crude at 10²¹ per cm³. Phonon drag and polarons are left out, and whether the crystal can be so doped or so heated isn't calculated.", "The remaining notes are on the crystal's structure and ground state.", "A real form can lie above another if it is made at high pressure or temperature. DFT can also misrank two forms, as r²SCAN puts rutile above anatase, and hcp Co above bcc.", "r²SCAN puts the magnetic metals Cr, Fe and Co too low in energy beside many of their compounds, so one that has been made can seem unstable, most of all where that element is among its competing phases."], "caution": "Some of these results are doubtful; see the notes after them.", "values": {"seebeck_coefficient_microvolt_per_K": null}, "structure": {"cell": {"a": 2.85, "b": 4.731, "c": 5.46}, "sites": [["Cr", "2a", 0, 0, 0], ["B", "8l", 0, 0.1961, 0.3422]], "relaxed_in": "r²SCAN", "starting_structure": "a calculated one from the Materials Project"}, "ground_state": {"method": "r²SCAN", "program": "dft", "energy_above_hull_meV_per_atom": 9, "magnetic_order": "none"}, "notes_on_the_results": {"notes": ["The fit to HSE06's levels misses by more than our check allows. The interpolation misses further points near the edges by about 13 meV, which is more than our check allows. So the figures are only a guide, and aren't counted as this crystal's values.", "The bands are r²SCAN's, corrected by a fit to HSE06's own levels at 143 k-points. Near the edges the fit misses a point that is left out of it by about 31 meV, on average.", "The bands have an overlap of 0.48 eV, against an overlap of 0.55 eV in r²SCAN with spin–orbit coupling. A narrow gap or an overlap can change much with the method, and these results with it.", "Within 0.3 eV of their bottom, the conduction bands have minima at a point near k = (0.01, 0.12, 0.97) (2 valleys) and at a point near k = (0.06, 0.18, 0.85) (8 valleys). Here k is in the reciprocal axes of the conventional cell. Valleys with a barrier of under 15 meV between them count as one.", "If the real crystal has a gap, even HSE06 may leave it too narrow or closed, since the structure was relaxed without one, which can move the bonds that set it.", "The undoped crystal's own electrons and holes change the coefficient by 10 μV/K or more up to 10²¹ per cm³ at 300 K, up to 10²¹ at 600 K and up to 10²¹ at 900 K, and the second set's often at heavier doping and lower temperature too. Those values hang on the overlap, and on giving electrons and holes the same relaxation time.", "The undoped values hang on the overlap, and the coefficient above all on the assumption that electrons and holes have the same relaxation time.", "The highest power factor is sought among the dopings of 10¹⁷ to 10²¹ per cm³ that give the coefficient the carriers' own sign, and leave the Fermi level within 0.5 eV of the overlap. At 300, 600 and 900 K it is still rising at one of those limits. At 300, 600 and 900 K its coefficient is under 100 μV/K in size, so the carriers' own conduction of heat would leave a poor thermoelectric.", "The remaining notes are on the crystal's structure and ground state.", "The crystal lies 9 meV per atom above another structure of this formula, one from the Materials Project in space group Pnnm."]}, "run_times": {"this_property": ["r²SCAN+SOC single point with band energies, 6 runs (5 atoms, 1,440 k-points): from 7 s (bands at 55 k-points) to 9 s (bands at 70 k-points) on 16 vCPUs (AMD EPYC), summing to 50 s.", "Gaussian-process model of a hybrid's correction to the bands, 5 runs: 1 to 3 s each on 4 vCPUs (AMD EPYC), summing to 10 s.", "HSE06+SOC single point with band energies, 4 runs (5 atoms, 256 k-points, light settings): from 3.2 min (bands at 20 k-points) to 4.3 min (bands at 28 k-points) on 16 vCPUs (AMD EPYC), summing to 14 min.", "BoltzTraP2, band interpolation and Boltzmann transport (5 atoms, 4 bands, 725 irreducible k-points): 14 s on 4 vCPUs (AMD EPYC).", "BoltzTraP2, band interpolation and search for valleys (5 atoms, 4 bands, 725 irreducible k-points): 12 s on 4 vCPUs (AMD EPYC).", "Together these used 4.0 vCPU-hours."]}}